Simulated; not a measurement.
{"formula": "ZnS", "space_group": "P3m1", "property": "Raman spectrum", "method": {"name": "harmonic modes at Γ, from force constants, Born charges and Raman tensors by perturbation theory in r²SCAN, with Placzek's formula for a powder's areas at 532 nm and 300 K, off resonance", "program": "The DFT code, with our own scripts for the modes, their symmetries and their areas", "known_error": "In our tests on 40 insulators, half of 110 measured Raman lines were met within 1.4%, and nine in ten within 7%; the line of largest area was the one that is measured strongest in 8 of 10 crystals (whose spectra we took from memory), and no efficiency was set against a measured one."}, "notes": ["Strongest means of largest area. Widths aren't calculated, and a narrow line may stand taller.", "Only a few kinds of bond are examined in naming a mode's motion, so it may also stretch others.", "Polar modes are given at their transverse frequencies, with only the Raman area that is scattered within about 15 cm⁻¹ of those. Their longitudinal and oblique waves scatter at other frequencies, and are left out of the lines, the total and the shares.", "The remaining notes are on the crystal's structure and ground state.", "The gap in r²SCAN is typically 20 to 30% too narrow, by our tests."], "caution": "Some of these results are doubtful; see the notes after them.", "structure": {"cell": {"a": 3.809, "c": 24.933}, "sites": [["Zn", "1a", 0, 0, 0], ["Zn", "1a", 0, 0, 0.2502], ["Zn", "1a", 0, 0, 0.5004], ["Zn", "1b", "1/3", "2/3", 0.125], ["Zn", "1b", "1/3", "2/3", 0.3754], ["Zn", "1b", "1/3", "2/3", 0.7502], ["Zn", "1c", "2/3", "1/3", 0.6252], ["Zn", "1c", "2/3", "1/3", 0.8752], ["S", "1a", 0, 0, 0.0936], ["S", "1a", 0, 0, 0.3439], ["S", "1a", 0, 0, 0.594], ["S", "1b", "1/3", "2/3", 0.2187], ["S", "1b", "1/3", "2/3", 0.4691], ["S", "1b", "1/3", "2/3", 0.8439], ["S", "1c", "2/3", "1/3", 0.7188], ["S", "1c", "2/3", "1/3", 0.9688]], "relaxed_in": "r²SCAN", "starting_structure": "a calculated one from the Materials Project"}, "values": {"lines_allowed_by_symmetry": 30, "strongest_line_cm-1": 274, "strongest_line_percent_of_area": 21, "strongest_line_efficiency_1e-9_per_cm_per_sr": 8.4, "total_efficiency_1e-9_per_cm_per_sr": 40, "lines": [{"frequency_cm-1": 34, "symmetry": "E", "area_percent_of_strongest": null, "kinetic_energy_and_motion": "Zn 69%, S 31%"}, {"frequency_cm-1": 34, "symmetry": "E", "area_percent_of_strongest": null, "kinetic_energy_and_motion": "Zn 69%, S 31%"}, {"frequency_cm-1": 58, "symmetry": "E", "area_percent_of_strongest": 4, "kinetic_energy_and_motion": "Zn 72%, S 28%"}, {"frequency_cm-1": 58, "symmetry": "E", "area_percent_of_strongest": 16, "kinetic_energy_and_motion": "Zn 72%, S 28%"}, {"frequency_cm-1": 69, "symmetry": "E", "area_percent_of_strongest": 3, "kinetic_energy_and_motion": "Zn 75%, S 25%"}, {"frequency_cm-1": 69, "symmetry": "E", "area_percent_of_strongest": 3, "kinetic_energy_and_motion": "Zn 75%, S 25%"}, {"frequency_cm-1": 72, "symmetry": "E", "area_percent_of_strongest": 17, "kinetic_energy_and_motion": "Zn 75%, S 25%"}, {"frequency_cm-1": 78, "symmetry": "A1", "area_percent_of_strongest": "<1", "kinetic_energy_and_motion": "Zn 70%, S 30%"}, {"frequency_cm-1": 78, "symmetry": "A1", "area_percent_of_strongest": 2, "kinetic_energy_and_motion": "Zn 70%, S 30%"}, {"frequency_cm-1": 142, "symmetry": "A1", "area_percent_of_strongest": 2, "kinetic_energy_and_motion": "Zn 79%, S 21%"}, {"frequency_cm-1": 142, "symmetry": "A1", "area_percent_of_strongest": 2, "kinetic_energy_and_motion": "Zn 79%, S 21%"}, {"frequency_cm-1": 182, "symmetry": "A1", "area_percent_of_strongest": 1, "kinetic_energy_and_motion": "Zn 91%"}, {"frequency_cm-1": 183, "symmetry": "A1", "area_percent_of_strongest": "<1", "kinetic_energy_and_motion": "Zn 91%"}, {"frequency_cm-1": 196, "symmetry": "A1", "area_percent_of_strongest": "<1", "kinetic_energy_and_motion": "Zn 97%"}, {"frequency_cm-1": 272, "symmetry": "A1", "area_percent_of_strongest": 91, "kinetic_energy_and_motion": "S 67%, Zn 33%; stretches Zn–S"}, {"frequency_cm-1": 274, "symmetry": "E", "area_percent_of_strongest": 100, "kinetic_energy_and_motion": "S 67%, Zn 33%; stretches Zn–S"}, {"frequency_cm-1": 275, "symmetry": "E", "area_percent_of_strongest": 92, "kinetic_energy_and_motion": "S 69%, Zn 31%; stretches Zn–S"}, {"frequency_cm-1": 276, "symmetry": "E", "area_percent_of_strongest": 5, "kinetic_energy_and_motion": "S 69%, Zn 31%; stretches Zn–S"}, {"frequency_cm-1": 279, "symmetry": "E", "area_percent_of_strongest": 86, "kinetic_energy_and_motion": "S 72%, Zn 28%; stretches Zn–S"}, {"frequency_cm-1": 279, "symmetry": "E", "area_percent_of_strongest": 6, "kinetic_energy_and_motion": "S 72%, Zn 28%; stretches Zn–S"}, {"frequency_cm-1": 281, "symmetry": "E", "area_percent_of_strongest": 18, "kinetic_energy_and_motion": "S 74%, Zn 26%; stretches Zn–S"}, {"frequency_cm-1": 286, "symmetry": "E", "area_percent_of_strongest": "<1", "kinetic_energy_and_motion": "S 75%, Zn 25%; stretches Zn–S"}, {"frequency_cm-1": 287, "symmetry": "E", "area_percent_of_strongest": 8, "kinetic_energy_and_motion": "S 75%, Zn 25%; stretches Zn–S"}, {"frequency_cm-1": 338, "symmetry": "A1", "area_percent_of_strongest": 5, "kinetic_energy_and_motion": "S 90%; stretches Zn–S"}, {"frequency_cm-1": 338, "symmetry": "A1", "area_percent_of_strongest": "<1", "kinetic_energy_and_motion": "S 94%; stretches Zn–S"}, {"frequency_cm-1": 339, "symmetry": "A1", "area_percent_of_strongest": 2, "kinetic_energy_and_motion": "S 92%; stretches Zn–S"}, {"frequency_cm-1": 340, "symmetry": "A1", "area_percent_of_strongest": 4, "kinetic_energy_and_motion": "S 80%, Zn 20%; stretches Zn–S"}, {"frequency_cm-1": 340, "symmetry": "A1", "area_percent_of_strongest": "<1", "kinetic_energy_and_motion": "S 81%, Zn 19%; stretches Zn–S"}, {"frequency_cm-1": 342, "symmetry": "A1", "area_percent_of_strongest": 3, "kinetic_energy_and_motion": "S 71%, Zn 29%; stretches Zn–S"}, {"frequency_cm-1": 342, "symmetry": "A1", "area_percent_of_strongest": 2, "kinetic_energy_and_motion": "S 71%, Zn 29%; stretches Zn–S"}], "optical_modes_by_where_symmetry_allows_them": {"Raman and infrared": "15A1 + 15E"}, "mean_electronic_permittivity": 5.41}, "measured": ["Measured on ZnS (phase not stated): electronic permittivity 5.2 (optical dielectric constant).", "Measured on ZnS (phase not stated): electronic permittivity 5.07 (300 K).", "Measured on ZnS (sphalerite, F-43m): electronic permittivity 5.2."], "ground_state": {"method": "r²SCAN", "program": "dft", "energy_above_hull_meV_per_atom": 0, "magnetic_order": "none"}, "notes_on_the_results": {"notes": ["Its lines under 50 cm⁻¹ aren't counted among the strongest, in the shares or in the efficiencies. They lie close to the laser's own line, and their areas go nearly as the inverse square of an unsure frequency. As calculated, and in percent of the strongest line above 50 cm⁻¹, those areas are 4 at 34 and 30 at 34 cm⁻¹.", "The line at 275 cm⁻¹ is 92% as strong as the strongest, so a small error could make them change places.", "A spectrum might not resolve the strongest and the lines at 274.9 and 275.7 cm⁻¹. As one line, they would have an efficiency of 16.6 × 10⁻⁹ per cm and steradian, but only vibrations that symmetry makes equal count as one line here.", "For the three strongest lines above 50 cm⁻¹, the sites with at least 15% of the kinetic energy are: none in the E line at 274 cm⁻¹; S5 (15%) in the E line at 275 cm⁻¹; none in the A1 line at 272 cm⁻¹. An element's sites are numbered in the structure's order.", "With a least direct gap of only 2.74 eV in r²SCAN, the Raman strengths are rough, and in our test a gap of 1.2 eV gave ZnO the wrong strongest line. They grow fast as a gap narrows, so any error in the gap shows in them, and a laser of 2.33 eV that is near the real gap, or above it, gives other strengths, by resonance.", "A separate calculation of its harmonic spectrum, by frozen waves, found no imaginary mode at its own wavevectors."]}, "run_times": {"this_property": ["r²SCAN DFPT Γ-point phonons, permittivity and Born charges with their ground state (16 atoms, 98 k-points, further k-points of its own for the field's response): 85 s on 16 vCPUs (AMD EPYC).", "r²SCAN DFPT Raman tensors and χ⁽²⁾ with their ground state (16 atoms, 36 k-points, 162-point k-mesh for the density and further k-points of its own for the field's response): 3.7 min on 16 vCPUs (AMD EPYC).", "Together these used 82 vCPU-minutes."]}}